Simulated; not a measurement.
{"film": "amorphous SiOₓ with x = 1.75", "guest": "Cu", "charge": "0", "method": "Plane-wave PAW DFT in our DFT code, at Γ, in fixed periodic cells with one added atom of the guest. Many starts were proposed by a learned potential, and r²SCAN found every structure here, with a cutoff of 330 eV, coarse grids and a held total spin. Energies are single points at those structures, with a free spin and the program's search for lower electronic states, in r²SCAN, r²SCAN+rVV10 and PBEsol at 570 eV, and in HSE06 and DD-PBE0 at 510 eV. (The cutoffs are smooth, and the program's warnings quote their upper ends, 10% higher.) Another method may prefer another site, spin or path than r²SCAN's. DD-PBE0 is PBE0 with 1/ε∞ of exact exchange, here 0.43. A full shell with a wide gap was tested for a magnetic state only in r²SCAN. There is no spin–orbit coupling, and no thermal or zero-point term. A cell's highest filled and lowest empty Kohn–Sham levels are given where they lie at the guest, shifted for its images, which can put them outside the gap.", "cells": "The film is modelled by 5 periodic cells, with no surface, which were chosen from 12 for a low energy and a wide gap. Each was built from chosen groups, with no dangling bond, by Wooten, Winer and Weaire's bond switching on our own rough springs, at a chosen 2.2 g/cm³, so its chemistry is assumed, and a deposited film has more defects. The learned potential PET-MAD-S 1.6 then relaxed each, with or without a brief anneal, and kept whichever of 30 or more local disturbances lowered it, and r²SCAN+rVV10 relaxed it to zero stress. This record uses 2 of them.", "check_against_measurements": "This film and charge haven't been checked. In the method's main check, which it missed, singly charged ions' barriers in SiO₂ and As₂Se₃ were about a quarter too low. Six looser comparisons were from 56% too low to 31% too high, and four disputed or doubtful measurements were missed by factors of 2 to 9.", "known_errors": "Cells' barriers scatter by a median 21% of their mean. A missed chain leaves a barrier too high, and a missed site too low. Searched twice as hard from another seed, 11 barriers under 2.8 eV moved by a mean of 7% (37% at worst). Higher ones are usually too high: 11 moved by a mean of 12% (39% at worst), mostly downwards. The RPA, at r²SCAN's structures, differed from 113 full shells' barriers by a mean of 4%, and VASP's r²SCAN from 14 barriers by 1%. In cells four times as large, 9 barriers at charge +1 moved by a mean of 1.4%, and 3 other saddles weren't found again. Real films have rarer and deeper traps, and other defects, than a few small cells do.", "film_alone": {"atoms_in_a_cell": {"Si": 40, "O": 70}, "density_g_per_cm3": 2.28, "r²SCAN_permittivity_at_Γ_as_a_median_of_three_cells": {"static": 4.16, "optical": 2.35}, "gap_at_Γ_eV": {"r²SCAN": 4.88, "r²SCAN+rVV10": 4.83, "PBEsol": 4.38, "HSE06": 5.78, "DD-PBE0": 8.06}}, "definitions": "A cell's barrier is the highest top on the lowest chain of hops found that takes the guest from its lowest site to a site at least 10 Å away, and counts from the lowest site. The search, in r²SCAN, pulled the guest from the low sites in many directions, ran elastic bands between some of them, converged the saddles that mattered, and relaxed to both sides of each. The other methods were run only at the first site and r²SCAN's one or two highest tops, so they can miss their own highest. It's that atom's own barrier, with no field and no other defect. The charge is the whole cell's, and the barrier has no correction for its images. The film's strain energy is that of its atoms as they stand, with the guest taken away, over the untouched film. Its lasting change compares the last site with the first, each emptied and relaxed. Two of the film's atoms count as bonded up to 0.33 Å over their covalent radii's sum, unless both are Si, Ge, B or P and they share two or more N, O or C neighbours. A bond is listed as broken or made only if their distance also changes by over 0.5 Å, and a metal's contacts with metals, Si or Ge aren't listed.", "this_charge's_mean_energy_over_the_stablest_at_mid-gap_eV": {"r²SCAN": 0.4, "HSE06": 0.72}, "mean_barrier_eV": {"r²SCAN": 0.95, "r²SCAN+rVV10": 0.94, "PBEsol": 1.07, "HSE06": 0.72, "DD-PBE0": 0.63}, "methods_spread_percent_of_r²SCAN's": 46, "methods_agree_on_the_cells'_order": false, "rates": {"about": "log₁₀ of the rate a second of such a move, from each method's mean barrier, with an assumed prefactor of 10¹³ a second, no field, and the film and the charge unchanged. An error of 0.2 eV is 1.5 powers of ten at 400 °C.", "100 °C": {"r²SCAN": 0.2, "r²SCAN+rVV10": 0.3, "PBEsol": -1.5, "HSE06": 3.3, "DD-PBE0": 4.5, "r²SCAN's_slowest_and_fastest_cells": [-1.0, 1.5]}, "400 °C": {"r²SCAN": 5.9, "r²SCAN+rVV10": 6.0, "PBEsol": 5.0, "HSE06": 7.6, "DD-PBE0": 8.3, "r²SCAN's_slowest_and_fastest_cells": [5.2, 6.6]}}, "by_cell": {"cell 1": {"search": "437 pulls and 44 bands met 68 sites and 19 converged saddles, in 13,420 force calls, until nothing was left to try. It had gone on from a lower site that was found after it first ended.", "barrier_eV": {"r²SCAN": 1.04, "r²SCAN+rVV10": 1.04, "PBEsol": 1.19, "HSE06": 0.71, "DD-PBE0": 0.54, "r²SCAN in VASP 6.6.1": 1.04}, "r²SCAN": {"lowest_site": {"film's_bonds_changed": {"broken": {"Si–O": 1, "Si–Si": 1}, "made": {"Si–O": 1}}, "neighbours_Å": "O 2.12, Si 2.21, Si 2.23", "cell's_moment_μB": 1.0, "guest's_Hirshfeld_moment_μB": 0.26, "highest_filled_level": {"over_the_film's_valence_edge_eV": 2.65, "share_on_the_guest": 0.29}, "lowest_empty_level": {"over_the_film's_valence_edge_eV": 3.55, "share_on_the_guest": 0.28}, "film's_strain_energy_eV": 2.98, "atoms_within_3.6_Å_of_the_guest_xyz": "O 1.38 1.10 1.19; Si -2.18 0.37 0.06; Si 0.07 -2.17 -0.48; O 2.79 -0.32 -0.58; Si 2.89 0.52 0.77; O -2.58 0.14 1.66; O -0.51 3.01 -0.48; O 1.40 -2.51 -1.39; Si 0.91 1.46 2.77; O -0.68 1.69 2.75; Si -2.10 2.60 -0.53; O -1.12 -2.93 -1.29; Si 0.10 -2.95 1.68; O 1.22 -2.06 2.42; O -3.28 -0.34 -0.92; Si 2.77 -1.67 -1.49"}, "highest_top": {"distance_from_the_lowest_site_Å": 8.0, "film's_bonds_changed_since_then": {"made": {"Si–Si": 1}}, "neighbours_Å": "O 2.15, O 2.38", "cell's_moment_μB": 1.0, "guest's_Hirshfeld_moment_μB": 0.52, "highest_filled_level": {"over_the_film's_valence_edge_eV": 3.05, "share_on_the_guest": 0.56}, "lowest_empty_level": {"over_the_film's_valence_edge_eV": 4.12, "share_on_the_guest": 0.49}, "film's_strain_energy_eV": 0.67, "atoms_within_3.6_Å_of_the_guest_xyz": "O -0.46 1.94 -0.82; O -0.33 -0.06 2.35; Si -1.71 -0.81 1.86; O -0.39 -1.09 -2.72; O 0.56 -2.84 -1.02; O -1.56 -2.34 1.35; Si -1.85 1.86 -1.71; O -2.88 0.84 -0.99; Si 0.82 2.94 -1.07; Si -3.13 0.56 0.62; O 2.00 2.69 0.00; Si 0.82 -2.14 -2.45; Si 0.73 0.40 3.48"}, "hops": [{"top_eV": 0.5, "neighbours_at_the_top_Å": "O 2.12, Si 2.16, O 2.36, Si 2.37", "next_site_eV": 0.33, "neighbours_there_Å": "O 2.04, O 2.22, Si 2.24, O 2.37", "guest_moves_Å": 0.8, "film's_largest_move_Å": 1.3}, {"top_eV": 1.04, "neighbours_at_the_top_Å": "O 2.15, O 2.38", "next_site_eV": 0.75, "neighbours_there_Å": "O 2.20, Si 2.71", "guest_moves_Å": 9.2, "film's_largest_move_Å": 0.2, "lesser_sites_passed": 4}, {"top_eV": 0.97, "top_is": "a site with next to no barrier beside it", "neighbours_at_the_top_Å": "none (the nearest is O at 2.89)", "next_site_eV": 0.78, "neighbours_there_Å": "O 2.14, O 2.33, Si 2.60", "guest_moves_Å": 5.6, "film's_largest_move_Å": 0.1, "lesser_sites_passed": 3}], "film's_bonds_changed_at_the_end": {"made": {"Si–Si": 1}}, "lasting_change_in_the_film_eV": 0.0}}, "cell 2": {"search": "127 pulls and 15 bands met 31 sites and 12 converged saddles, in 4,662 force calls, of which the last 3,873 gained little or nothing.", "barrier_eV": {"r²SCAN": 0.85, "r²SCAN+rVV10": 0.84, "PBEsol": 0.95, "HSE06": 0.74, "DD-PBE0": 0.72}, "r²SCAN": {"lowest_site": {"film's_bonds_changed": "none", "neighbours_Å": "O 2.10, Si 2.47", "cell's_moment_μB": 1.0, "guest's_Hirshfeld_moment_μB": 0.35, "highest_filled_level": {"over_the_film's_valence_edge_eV": 2.09, "share_on_the_guest": 0.41}, "lowest_empty_level": {"over_the_film's_valence_edge_eV": 3.11, "share_on_the_guest": 0.4}, "film's_strain_energy_eV": 0.36, "atoms_within_3.6_Å_of_the_guest_xyz": "O 1.08 -1.48 1.03; Si -1.52 1.62 -1.08; O -1.84 0.19 1.91; O -1.24 0.52 -2.33; Si -2.76 0.90 0.77; Si 0.01 -2.36 2.00; Si 2.52 -0.87 1.58; Si 0.21 3.06 -0.56; O 0.92 2.86 0.92; O 3.17 0.02 0.39; O 2.04 0.01 2.83; Si -1.55 -0.96 3.00; O 1.26 2.86 -1.78"}, "highest_top": {"distance_from_the_lowest_site_Å": 4.3, "film's_bonds_changed_since_then": "none", "neighbours_Å": "O 2.24", "cell's_moment_μB": 1.0, "guest's_Hirshfeld_moment_μB": 0.6, "highest_filled_level": {"over_the_film's_valence_edge_eV": 3.17, "share_on_the_guest": 0.64}, "lowest_empty_level": {"over_the_film's_valence_edge_eV": 4.22, "share_on_the_guest": 0.55}, "film's_strain_energy_eV": 0.06, "atoms_within_3.6_Å_of_the_guest_xyz": "O 1.77 -0.50 1.27; O -2.67 0.54 -0.05; O -0.24 0.59 -2.75; O -0.18 -1.67 2.55; Si 3.04 -0.61 0.27; Si 1.39 -1.68 2.33; O 2.65 -1.62 -0.91; O -1.64 2.50 -1.38; Si -2.68 2.17 -0.15; O 3.38 0.88 -0.22; O -2.69 -0.96 2.09; Si -0.85 2.10 -2.74; Si -0.22 -0.88 -3.44; O 1.02 -1.77 -2.96"}, "hops": [{"top_eV": 0.85, "neighbours_at_the_top_Å": "O 2.24", "next_site_eV": 0.56, "neighbours_there_Å": "O 2.19", "guest_moves_Å": 6.6, "film's_largest_move_Å": 0.2, "lesser_sites_passed": 2}, {"top_eV": 0.66, "neighbours_at_the_top_Å": "none (the nearest is O at 2.69)", "next_site_eV": 0.56, "neighbours_there_Å": "O 2.14", "guest_moves_Å": 3.5, "film's_largest_move_Å": 0.1, "lesser_sites_passed": 2}, {"top_eV": 0.67, "top_is": "a site with next to no barrier beside it", "neighbours_at_the_top_Å": "none (the nearest is O at 2.81)", "next_site_eV": 0.67, "neighbours_there_Å": "none (the nearest is O at 2.81)", "guest_moves_Å": 1.8, "film's_largest_move_Å": 0.1}], "film's_bonds_changed_at_the_end": "none", "lasting_change_in_the_film_eV": 0.0}}}, "run_times": ["further relaxations at one charge, in r²SCAN at the searches' cutoff, in our DFT code, 2 runs (111 atoms): 85 to 99 s each on one H200.", "a stretch of the search for hops, in r²SCAN at the searches' cutoff, in our DFT code, 2 runs (111 atoms): 943 to 1,035 s each on one H200.", "bands that could complete a lower chain, in r²SCAN at the searches' cutoff, in our DFT code, 2 runs (111 atoms): 40 to 59 s each on one H100.", "relaxations of the film with the guest taken out, in r²SCAN at the searches' cutoff, in our DFT code, 3 runs (110 atoms): 127 to 180 s each on 4 vCPUs (AMD EPYC, AMD EPYC 9755).", "single points in r²SCAN, with the search for lower states, in our DFT code, 6 runs (110 to 111 atoms): 54 to 517 s each on 8 vCPUs (AMD EPYC, AMD EPYC 9755).", "a stretch of the search for hops, in r²SCAN at the searches' cutoff, in our DFT code, 2 runs (111 atoms): 358 to 1,152 s each on one H100.", "single points in r²SCAN, then r²SCAN+rVV10, then PBEsol, with the search for lower states, in our DFT code, 6 runs (111 atoms): 194 to 409 s each on 8 vCPUs (AMD EPYC, AMD EPYC 9755, Intel Xeon).", "single points in HSE06, then DD-PBE0, with the search for lower states, in our DFT code, 3 runs (111 atoms): 24 to 37 s each on one H100.", "single points in HSE06, then DD-PBE0, with the search for lower states, in our DFT code, 3 runs (111 atoms): 29 to 32 s each on one H200."]}